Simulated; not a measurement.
{"material": "amorphous Zr₀.₆Y₀.₄O₁.₈ on 4H-SiC", "family": "amorphous insulators on GaN and silicon carbide", "design": {"channel": "4H-SiC", "host": "Zr", "guest": "Y", "share": 0.4, "nitrogen": 0}, "what": "one periodic stack of amorphous Zr₀.₆Y₀.₄O₁.₈ and 4H-SiC(0001), with two interfaces", "formula": "Y14Zr21C120H24O75Si120", "method": "Quenched from the melt with the learned potential PET-MAD, and partly relaxed in r²SCAN with the channel's inner planes held. The barriers use this stack's line-up, HSE06 edges for the channel, and dielectric-dependent PBE0 edges for the vibrating glass. The channel is two mirrored halves, whose backs are capped with hydrogen and face each other across a gap.", "check_against_measurements": {"summary": "Barriers for holes were compared with 18 photoemission values from three groups, mostly of simple oxides on GaN. A change of insulator within one group's values was 0.63 eV off, against 1.03 eV for predicting no change, but among the metal oxides alone it was hardly better than predicting no change. Barriers for electrons failed the same check (1.6 eV off, no better than no change), and oxynitrides, the interface's own dipole and the other properties are unchecked.", "properties": {"barrier for holes": {"bar": "missed, with an error in a change of 0.63 eV, where 0.5 was allowed and predicting no change gives 1.03", "least_change_taken_as_resolved": "0.65 eV"}}, "failed": {"barrier for electrons": "an error in a change of 1.63 eV, against a bar of 0.50 and 1.60 for predicting no change"}}, "known_limit": "Against 12 measured cases on GaN and SiC, ten of this method's conduction edges were within about 0.8 eV, as often high as low. MgO's was about 3 eV too low, and that of an oxide of Al and Ti 1.5 eV too high. So a change in the barrier for electrons between insulators was no better than predicting none.", "caveats": ["By our own rule, a cell is partly crystallised if its cations' strongest Bragg peak is over half a perfect crystal's. Glassy ones have 0.15 to 0.4 of it, and some lie between.", "The hybrid's gaps of these glasses can miss those of real films by about 2 eV either way. Silica's is 9.9 eV against a measured 8.9 (Afanas'ev and Stesmans, 2000), and MgO's barriers on GaN are 2.3 eV for holes and 0.1 for electrons, against a measured 1.2 and 2.8 (Supardan and colleagues, 2019)."], "quench_ps": 13.8, "partly_crystallised": false, "strongest_bragg_peak_of_the_cations": 0.388, "barriers_ev": {"electrons": 0.021, "holes": 2.528}, "r2scan_gap_at_one_k_point_ev": 1.992, "largest_force_left_ev_angstrom": 0.12, "structure_from_learned_potential": {"lattice_angstrom": [[9.228, 5.328, 0.0], [-9.228, 5.328, 0.0], [0.0, 0.0, 45.259]], "sites_fractional": [["Si", 0.9971, 0.5059, 0.6043], ["Si", 0.1671, 0.8386, 0.6055], ["Si", 0.0003, 0.0023, 0.6046], ["Si", 0.1681, 0.3351, 0.606], ["Si", 0.3316, 0.6679, 0.6056], ["Si", 0.34, 0.171, 0.6055], ["Si", 0.4998, 0.5076, 0.6054], ["Si", 0.6671, 0.8342, 0.6048], ["Si", 0.4992, 0.9995, 0.6065], ["Si", 0.6665, 0.3352, 0.6062], ["Si", 0.833, 0.668, 0.6057], ["Si", 0.8306, 0.1683, 0.6068], ["C", 0.1669, 0.6707, 0.5917], ["C", 0.3348, 0.0021, 0.5917], ["C", 0.1688, 0.1687, 0.592], ["C", 0.3312, 0.5014, 0.5916], ["C", 0.4999, 0.8334, 0.5918], ["C", 0.5027, 0.3399, 0.592], ["C", 0.6684, 0.6699, 0.5913], ["C", 0.833, 0.0033, 0.5921], ["C", 0.6661, 0.1681, 0.5923], ["C", 0.8302, 0.5015, 0.591], ["C", 0.9988, 0.8351, 0.5916], ["C", 0.9992, 0.3353, 0.593], ["Si", 0.167, 0.6676, 0.5499], ["Si", 0.3337, 0.0003, 0.5501], ["Si", 0.1673, 0.1671, 0.5501], ["Si", 0.3328, 0.5, 0.5499], ["Si", 0.4998, 0.8333, 0.5501], ["Si", 0.5007, 0.3346, 0.5502], ["Si", 0.6671, 0.667, 0.5498], ["Si", 0.833, 0.0007, 0.55], ["Si", 0.6666, 0.167, 0.5503], ["Si", 0.8322, 0.5, 0.5497], ["Si", 0.9997, 0.8335, 0.5499], ["Si", 0.9996, 0.3334, 0.5504], ["C", 0.1667, 0.5, 0.5361], ["C", 0.3333, 0.8333, 0.5361], ["C", 0.1667, 1.0, 0.5361], ["C", 0.3333, 0.3333, 0.5361], ["C", 0.5, 0.6667, 0.5361], ["C", 0.5, 0.1667, 0.5361], ["C", 0.6667, 0.5, 0.5361], ["C", 0.8333, 0.8333, 0.5361], ["C", 0.6667, 1.0, 0.5361], ["C", 0.8333, 0.3333, 0.5361], ["C", 0.0, 0.6667, 0.5361], ["C", 0.0, 0.1667, 0.5361], ["Si", 0.1667, 0.5, 0.4942], ["Si", 0.3333, 0.8333, 0.4942], ["Si", 0.1667, 1.0, 0.4942], ["Si", 0.3333, 0.3333, 0.4942], ["Si", 0.5, 0.6667, 0.4942], ["Si", 0.5, 0.1667, 0.4942], ["Si", 0.6667, 0.5, 0.4942], ["Si", 0.8333, 0.8333, 0.4942], ["Si", 0.6667, 1.0, 0.4942], ["Si", 0.8333, 0.3333, 0.4942], ["Si", 0.0, 0.6667, 0.4942], ["Si", 0.0, 0.1667, 0.4942], ["C", 0.1667, 0.6667, 0.4803], ["C", 0.3333, 0.0, 0.4803], ["C", 0.1667, 0.1667, 0.4803], ["C", 0.3333, 0.5, 0.4803], ["C", 0.5, 0.8333, 0.4803], ["C", 0.5, 0.3333, 0.4803], ["C", 0.6667, 0.6667, 0.4803], ["C", 0.8333, 0.0, 0.4803], ["C", 0.6667, 0.1667, 0.4803], ["C", 0.8333, 0.5, 0.4803], ["C", 0.0, 0.8333, 0.4803], ["C", 0.0, 0.3333, 0.4803], ["Si", 0.1667, 0.6667, 0.4386], ["Si", 0.3333, 0.0, 0.4386], ["Si", 0.1667, 0.1667, 0.4386], ["Si", 0.3333, 0.5, 0.4386], ["Si", 0.5, 0.8333, 0.4386], ["Si", 0.5, 0.3333, 0.4386], ["Si", 0.6667, 0.6667, 0.4386], ["Si", 0.8333, 0.0, 0.4386], ["Si", 0.6667, 0.1667, 0.4386], ["Si", 0.8333, 0.5, 0.4386], ["Si", 0.0, 0.8333, 0.4386], ["Si", 0.0, 0.3333, 0.4386], ["C", 1.0, 0.5, 0.4248], ["C", 0.1667, 0.8333, 0.4248], ["C", 0.0, 0.0, 0.4248], ["C", 0.1667, 0.3333, 0.4248], ["C", 0.3333, 0.6667, 0.4248], ["C", 0.3333, 0.1667, 0.4248], ["C", 0.5, 0.5, 0.4248], ["C", 0.6667, 0.8333, 0.4248], ["C", 0.5, 1.0, 0.4248], ["C", 0.6667, 0.3333, 0.4248], ["C", 0.8333, 0.6667, 0.4248], ["C", 0.8333, 0.1667, 0.4248], ["Si", 1.0, 0.5, 0.383], ["Si", 0.1667, 0.8333, 0.383], ["Si", 0.0, 0.0, 0.383], ["Si", 0.1667, 0.3333, 0.383], ["Si", 0.3333, 0.6667, 0.383], ["Si", 0.3333, 0.1667, 0.383], ["Si", 0.5, 0.5, 0.383], ["Si", 0.6667, 0.8333, 0.383], ["Si", 0.5, 1.0, 0.383], ["Si", 0.6667, 0.3333, 0.383], ["Si", 0.8333, 0.6667, 0.383], ["Si", 0.8333, 0.1667, 0.383], ["C", 0.1667, 0.6667, 0.369], ["C", 0.3333, 0.0, 0.369], ["C", 0.1667, 0.1667, 0.369], ["C", 0.3333, 0.5, 0.369], ["C", 0.5, 0.8333, 0.369], ["C", 0.5, 0.3333, 0.369], ["C", 0.6667, 0.6667, 0.369], ["C", 0.8333, 0.0, 0.369], ["C", 0.6667, 0.1667, 0.369], ["C", 0.8333, 0.5, 0.369], ["C", 0.0, 0.8333, 0.369], ["C", 0.0, 0.3333, 0.369], ["H", 0.1667, 0.6667, 0.3454], ["H", 0.3333, 0.0, 0.3454], ["H", 0.1667, 0.1667, 0.3454], ["H", 0.3333, 0.5, 0.3454], ["H", 0.5, 0.8333, 0.3454], ["H", 0.5, 0.3333, 0.3454], ["H", 0.6667, 0.6667, 0.3454], ["H", 0.8333, 0.0, 0.3454], ["H", 0.6667, 0.1667, 0.3454], ["H", 0.8333, 0.5, 0.3454], ["H", 0.0, 0.8333, 0.3454], ["H", 0.0, 0.3333, 0.3454], ["Si", 0.999, 0.499, 0.9989], ["Si", 0.1701, 0.8369, 0.9994], ["Si", 0.0039, 0.0057, 0.001], ["Si", 0.1692, 0.3367, 0.0002], ["Si", 0.3337, 0.6657, 0.001], ["Si", 0.333, 0.166, 0.999], ["Si", 0.4991, 0.5023, 0.0003], ["Si", 0.6692, 0.833, 0.0028], ["Si", 0.5048, 0.999, 0.9983], ["Si", 0.6643, 0.3309, 0.9968], ["Si", 0.8319, 0.6691, 0.9982], ["Si", 0.8355, 0.1672, 0.9987], ["C", 0.1664, 0.6676, 0.0131], ["C", 0.3369, 0.0007, 0.0129], ["C", 0.1698, 0.1694, 0.0143], ["C", 0.3344, 0.5021, 0.0147], ["C", 0.5007, 0.833, 0.014], ["C", 0.5, 0.3334, 0.0126], ["C", 0.6678, 0.6658, 0.0148], ["C", 0.8353, 0.0018, 0.0145], ["C", 0.6678, 0.1675, 0.0125], ["C", 0.8315, 0.5001, 0.0116], ["C", 0.0014, 0.8344, 0.0127], ["C", 0.0003, 0.3346, 0.0134], ["Si", 0.1663, 0.6667, 0.0554], ["Si", 0.3342, 0.0003, 0.0551], ["Si", 0.1675, 0.1673, 0.0557], ["Si", 0.3335, 0.5003, 0.0559], ["Si", 0.4999, 0.8335, 0.0558], ["Si", 0.5001, 0.3331, 0.0549], ["Si", 0.6671, 0.6661, 0.056], ["Si", 0.8339, 0.0009, 0.0559], ["Si", 0.6667, 0.1672, 0.0547], ["Si", 0.8325, 0.4996, 0.0545], ["Si", 0.0002, 0.8331, 0.0552], ["Si", 0.9997, 0.3336, 0.0552], ["C", 0.1667, 0.5, 0.0694], ["C", 0.3333, 0.8333, 0.0694], ["C", 0.1667, 1.0, 0.0694], ["C", 0.3333, 0.3333, 0.0694], ["C", 0.5, 0.6667, 0.0694], ["C", 0.5, 0.1667, 0.0694], ["C", 0.6667, 0.5, 0.0694], ["C", 0.8333, 0.8333, 0.0694], ["C", 0.6667, 1.0, 0.0694], ["C", 0.8333, 0.3333, 0.0694], ["C", 0.0, 0.6667, 0.0694], ["C", 0.0, 0.1667, 0.0694], ["Si", 0.1667, 0.5, 0.1113], ["Si", 0.3333, 0.8333, 0.1113], ["Si", 0.1667, 1.0, 0.1113], ["Si", 0.3333, 0.3333, 0.1113], ["Si", 0.5, 0.6667, 0.1113], ["Si", 0.5, 0.1667, 0.1113], ["Si", 0.6667, 0.5, 0.1113], ["Si", 0.8333, 0.8333, 0.1113], ["Si", 0.6667, 1.0, 0.1113], ["Si", 0.8333, 0.3333, 0.1113], ["Si", 0.0, 0.6667, 0.1113], ["Si", 0.0, 0.1667, 0.1113], ["C", 0.1667, 0.6667, 0.1252], ["C", 0.3333, 0.0, 0.1252], ["C", 0.1667, 0.1667, 0.1252], ["C", 0.3333, 0.5, 0.1252], ["C", 0.5, 0.8333, 0.1252], ["C", 0.5, 0.3333, 0.1252], ["C", 0.6667, 0.6667, 0.1252], ["C", 0.8333, 0.0, 0.1252], ["C", 0.6667, 0.1667, 0.1252], ["C", 0.8333, 0.5, 0.1252], ["C", 0.0, 0.8333, 0.1252], ["C", 0.0, 0.3333, 0.1252], ["Si", 0.1667, 0.6667, 0.1669], ["Si", 0.3333, 0.0, 0.1669], ["Si", 0.1667, 0.1667, 0.1669], ["Si", 0.3333, 0.5, 0.1669], ["Si", 0.5, 0.8333, 0.1669], ["Si", 0.5, 0.3333, 0.1669], ["Si", 0.6667, 0.6667, 0.1669], ["Si", 0.8333, 0.0, 0.1669], ["Si", 0.6667, 0.1667, 0.1669], ["Si", 0.8333, 0.5, 0.1669], ["Si", 0.0, 0.8333, 0.1669], ["Si", 0.0, 0.3333, 0.1669], ["C", 1.0, 0.5, 0.1807], ["C", 0.1667, 0.8333, 0.1807], ["C", 0.0, 0.0, 0.1807], ["C", 0.1667, 0.3333, 0.1807], ["C", 0.3333, 0.6667, 0.1807], ["C", 0.3333, 0.1667, 0.1807], ["C", 0.5, 0.5, 0.1807], ["C", 0.6667, 0.8333, 0.1807], ["C", 0.5, 1.0, 0.1807], ["C", 0.6667, 0.3333, 0.1807], ["C", 0.8333, 0.6667, 0.1807], ["C", 0.8333, 0.1667, 0.1807], ["Si", 1.0, 0.5, 0.2225], ["Si", 0.1667, 0.8333, 0.2225], ["Si", 0.0, 0.0, 0.2225], ["Si", 0.1667, 0.3333, 0.2225], ["Si", 0.3333, 0.6667, 0.2225], ["Si", 0.3333, 0.1667, 0.2225], ["Si", 0.5, 0.5, 0.2225], ["Si", 0.6667, 0.8333, 0.2225], ["Si", 0.5, 1.0, 0.2225], ["Si", 0.6667, 0.3333, 0.2225], ["Si", 0.8333, 0.6667, 0.2225], ["Si", 0.8333, 0.1667, 0.2225], ["C", 0.1667, 0.6667, 0.2365], ["C", 0.3333, 0.0, 0.2365], ["C", 0.1667, 0.1667, 0.2365], ["C", 0.3333, 0.5, 0.2365], ["C", 0.5, 0.8333, 0.2365], ["C", 0.5, 0.3333, 0.2365], ["C", 0.6667, 0.6667, 0.2365], ["C", 0.8333, 0.0, 0.2365], ["C", 0.6667, 0.1667, 0.2365], ["C", 0.8333, 0.5, 0.2365], ["C", 0.0, 0.8333, 0.2365], ["C", 0.0, 0.3333, 0.2365], ["H", 0.1667, 0.6667, 0.2601], ["H", 0.3333, 0.0, 0.2601], ["H", 0.1667, 0.1667, 0.2601], ["H", 0.3333, 0.5, 0.2601], ["H", 0.5, 0.8333, 0.2601], ["H", 0.5, 0.3333, 0.2601], ["H", 0.6667, 0.6667, 0.2601], ["H", 0.8333, 0.0, 0.2601], ["H", 0.6667, 0.1667, 0.2601], ["H", 0.8333, 0.5, 0.2601], ["H", 0.0, 0.8333, 0.2601], ["H", 0.0, 0.3333, 0.2601], ["O", 0.2239, 0.5473, 0.8645], ["O", 0.4137, 0.9609, 0.8344], ["Zr", 0.015, 0.6953, 0.6708], ["O", 0.1244, 0.744, 0.817], ["Zr", 0.7771, 0.4236, 0.7355], ["O", 0.8955, 0.347, 0.7685], ["O", 0.6539, 0.328, 0.9602], ["O", 0.3006, 0.0318, 0.769], ["O", 0.4592, 0.5736, 0.7933], ["O", 0.5273, 0.6183, 0.908], ["Zr", 0.7161, 0.1669, 0.7873], ["Zr", 0.5756, 0.9231, 0.7336], ["O", 0.9963, 0.1708, 0.695], ["O", 0.0298, 0.9945, 0.91], ["Zr", 0.8065, 0.452, 0.8479], ["O", 0.165, 0.4585, 0.7338], ["O", 0.0967, 0.6997, 0.8991], ["Zr", 0.9853, 0.2547, 0.7379], ["O", 0.1127, 0.587, 0.6875], ["Zr", 0.2041, 0.1447, 0.7867], ["O", 0.1799, 0.3435, 0.965], ["O", 0.607, 0.442, 0.8499], ["Y", 0.4211, 0.545, 0.7432], ["O", 0.729, 0.7322, 0.8169], ["O", 0.9842, 0.6026, 0.7504], ["O", 0.3535, 0.1792, 0.6411], ["Y", 0.8049, 0.1796, 0.9183], ["O", 0.6947, 0.5518, 0.7528], ["O", 0.4275, 0.2685, 0.907], ["Y", 0.4346, 0.183, 0.8612], ["O", 0.3779, 0.3164, 0.7627], ["Y", 0.6582, 0.6727, 0.8676], ["Zr", 0.6586, 0.0403, 0.8537], ["O", 0.6144, 0.2678, 0.7656], ["Y", 0.6424, 0.4937, 0.672], ["O", 0.1794, 0.838, 0.9618], ["O", 0.0082, 0.0144, 0.9648], ["O", 0.8446, 0.5474, 0.8038], ["Zr", 0.5145, 0.7599, 0.9342], ["O", 0.1533, 0.8373, 0.6414], ["Zr", 0.8496, 0.8686, 0.9369], ["O", 0.337, 0.6669, 0.642], ["Zr", 0.1849, 0.6755, 0.7264], ["O", 0.9719, 0.4161, 0.8281], ["O", 0.9868, 0.5165, 0.64], ["Zr", 0.8408, 0.9822, 0.6724], ["O", 0.2484, 0.6971, 0.773], ["O", 0.2714, 0.172, 0.7113], ["O", 0.5525, 0.8086, 0.8493], ["Y", 0.6111, 0.4709, 0.9324], ["O", 0.3249, 0.1544, 0.9626], ["O", 0.0507, 0.9468, 0.8428], ["O", 0.4817, 0.0359, 0.7169], ["Zr", 0.0331, 0.5474, 0.7923], ["Y", 0.0136, 0.3701, 0.6696], ["Y", 0.5654, 0.4369, 0.7961], ["O", 0.8375, 0.58, 0.7002], ["O", 0.0517, 0.2888, 0.9086], ["Y", 0.1843, 0.2084, 0.9328], ["O", 0.5, 0.5158, 0.9643], ["O", 0.8288, 0.1669, 0.6442], ["O", 0.6448, 0.9365, 0.6903], ["Zr", 0.4911, 0.7121, 0.6711], ["O", 0.1666, 0.3299, 0.6426], ["O", 0.8199, 0.7272, 0.9039], ["Zr", 0.426, 0.1794, 0.7339], ["O", 0.8504, 0.3131, 0.7067], ["Zr", 0.3164, 0.8914, 0.7954], ["O", 0.6729, 0.8281, 0.9664], ["Zr", 0.0398, 0.3693, 0.8703], ["O", 0.8385, 0.1636, 0.9631], ["O", 0.1141, 0.8078, 0.71], ["O", 0.5124, 0.5741, 0.6975], ["O", 0.8222, 0.6816, 0.9617], ["Y", 0.6234, 0.151, 0.6753], ["O", 0.3719, 0.8055, 0.9144], ["O", 0.516, 0.9495, 0.7776], ["O", 0.7092, 0.9264, 0.9146], ["Y", 0.1917, 0.1622, 0.6691], ["O", 0.7691, 0.0891, 0.7478], ["Y", 0.9024, 0.7641, 0.7368], ["O", 0.3326, 0.6673, 0.9638], ["O", 0.0145, 0.906, 0.7777], ["O", 0.0703, 0.2068, 0.7719], ["O", 0.6654, 0.3328, 0.6427], ["O", 0.9959, 0.0068, 0.6413], ["Zr", 0.9437, 0.7868, 0.8153], ["O", 0.7324, 0.0175, 0.8115], ["O", 0.8867, 0.6688, 0.856], ["O", 0.5828, 0.1091, 0.8897], ["Zr", 0.1613, 0.6723, 0.9389], ["O", 0.6665, 0.2271, 0.8291], ["O", 0.5037, 0.9972, 0.642], ["Zr", 0.5909, 0.7868, 0.8007], ["O", 0.3969, 0.7321, 0.7141], ["O", 0.6724, 0.8324, 0.6419], ["Y", 0.3034, 0.7733, 0.8687], ["O", 0.855, 0.145, 0.8673], ["O", 0.0085, 0.5115, 0.9622], ["Y", 0.4098, 0.0579, 0.9289], ["O", 0.8776, 0.86, 0.697], ["O", 0.613, 0.7764, 0.7553], ["O", 0.268, 0.9754, 0.8847], ["O", 0.5095, 0.9884, 0.9621], ["O", 0.3393, 0.2256, 0.8203], ["O", 0.8343, 0.6615, 0.6422], ["Zr", 0.0415, 0.8527, 0.8833], ["O", 0.8751, 0.3991, 0.8849], ["O", 0.5926, 0.3183, 0.7055], ["O", 0.5049, 0.5344, 0.6411]]}, "structure_after_r2scan": {"lattice_angstrom": [[9.228, 5.328, 0.0], [-9.228, 5.328, 0.0], [0.0, 0.0, 45.259]], "sites_fractional": [["Si", 0.9967, 0.5032, 0.6042], ["Si", 0.1662, 0.8361, 0.6057], ["Si", 0.9995, 0.9992, 0.6047], ["Si", 0.1678, 0.3323, 0.6063], ["Si", 0.3309, 0.6655, 0.6055], ["Si", 0.3393, 0.1688, 0.6058], ["Si", 0.499, 0.5051, 0.6054], ["Si", 0.6657, 0.8309, 0.6046], ["Si", 0.4977, 0.9968, 0.6063], ["Si", 0.6659, 0.3324, 0.6062], ["Si", 0.8322, 0.665, 0.6057], ["Si", 0.829, 0.1648, 0.6067], ["C", 0.1664, 0.6686, 0.5918], ["C", 0.3337, 0.0001, 0.5918], ["C", 0.168, 0.1662, 0.5922], ["C", 0.3306, 0.4991, 0.5917], ["C", 0.499, 0.8313, 0.5918], ["C", 0.5019, 0.3376, 0.5922], ["C", 0.6677, 0.6672, 0.5913], ["C", 0.8323, 0.0005, 0.5922], ["C", 0.665, 0.1656, 0.5923], ["C", 0.83, 0.499, 0.591], ["C", 0.9982, 0.8327, 0.5917], ["C", 0.9987, 0.3329, 0.5933], ["Si", 0.167, 0.6673, 0.55], ["Si", 0.3333, 0.9998, 0.5502], ["Si", 0.1672, 0.1666, 0.5502], ["Si", 0.3327, 0.4995, 0.55], ["Si", 0.4996, 0.8328, 0.55], ["Si", 0.5006, 0.3343, 0.5502], ["Si", 0.667, 0.6665, 0.5498], ["Si", 0.8328, 0.0001, 0.55], ["Si", 0.6664, 0.1665, 0.5503], ["Si", 0.8321, 0.4996, 0.5497], ["Si", 0.9995, 0.833, 0.5499], ["Si", 0.9995, 0.3329, 0.5504], ["C", 0.1667, 0.5, 0.5361], ["C", 0.3333, 0.8333, 0.5361], ["C", 0.1667, 1.0, 0.5361], ["C", 0.3333, 0.3333, 0.5361], ["C", 0.5, 0.6667, 0.5361], ["C", 0.5, 0.1667, 0.5361], ["C", 0.6667, 0.5, 0.5361], ["C", 0.8333, 0.8333, 0.5361], ["C", 0.6667, 1.0, 0.5361], ["C", 0.8333, 0.3333, 0.5361], ["C", 0.0, 0.6667, 0.5361], ["C", 0.0, 0.1667, 0.5361], ["Si", 0.1667, 0.5, 0.4942], ["Si", 0.3333, 0.8333, 0.4942], ["Si", 0.1667, 1.0, 0.4942], ["Si", 0.3333, 0.3333, 0.4942], ["Si", 0.5, 0.6667, 0.4942], ["Si", 0.5, 0.1667, 0.4942], ["Si", 0.6667, 0.5, 0.4942], ["Si", 0.8333, 0.8333, 0.4942], ["Si", 0.6667, 1.0, 0.4942], ["Si", 0.8333, 0.3333, 0.4942], ["Si", 0.0, 0.6667, 0.4942], ["Si", 0.0, 0.1667, 0.4942], ["C", 0.1667, 0.6667, 0.4803], ["C", 0.3333, 0.0, 0.4803], ["C", 0.1667, 0.1667, 0.4803], ["C", 0.3333, 0.5, 0.4803], ["C", 0.5, 0.8333, 0.4803], ["C", 0.5, 0.3333, 0.4803], ["C", 0.6667, 0.6667, 0.4803], ["C", 0.8333, 0.0, 0.4803], ["C", 0.6667, 0.1667, 0.4803], ["C", 0.8333, 0.5, 0.4803], ["C", 0.0, 0.8333, 0.4803], ["C", 0.0, 0.3333, 0.4803], ["Si", 0.1667, 0.6667, 0.4386], ["Si", 0.3333, 0.0, 0.4386], ["Si", 0.1667, 0.1667, 0.4386], ["Si", 0.3333, 0.5, 0.4386], ["Si", 0.5, 0.8333, 0.4386], ["Si", 0.5, 0.3333, 0.4386], ["Si", 0.6667, 0.6667, 0.4386], ["Si", 0.8333, 0.0, 0.4386], ["Si", 0.6667, 0.1667, 0.4386], ["Si", 0.8333, 0.5, 0.4386], ["Si", 0.0, 0.8333, 0.4386], ["Si", 0.0, 0.3333, 0.4386], ["C", 1.0, 0.5, 0.4248], ["C", 0.1667, 0.8333, 0.4248], ["C", 0.0, 0.0, 0.4248], ["C", 0.1667, 0.3333, 0.4248], ["C", 0.3333, 0.6667, 0.4248], ["C", 0.3333, 0.1667, 0.4248], ["C", 0.5, 0.5, 0.4248], ["C", 0.6667, 0.8333, 0.4248], ["C", 0.5, 1.0, 0.4248], ["C", 0.6667, 0.3333, 0.4248], ["C", 0.8333, 0.6667, 0.4248], ["C", 0.8333, 0.1667, 0.4248], ["Si", 1.0, 0.5, 0.383], ["Si", 0.1667, 0.8333, 0.383], ["Si", 0.0, 0.0, 0.383], ["Si", 0.1667, 0.3333, 0.383], ["Si", 0.3333, 0.6667, 0.383], ["Si", 0.3333, 0.1667, 0.383], ["Si", 0.5, 0.5, 0.383], ["Si", 0.6667, 0.8333, 0.383], ["Si", 0.5, 1.0, 0.383], ["Si", 0.6667, 0.3333, 0.383], ["Si", 0.8333, 0.6667, 0.383], ["Si", 0.8333, 0.1667, 0.383], ["C", 0.1667, 0.6667, 0.369], ["C", 0.3333, 0.0, 0.369], ["C", 0.1667, 0.1667, 0.369], ["C", 0.3333, 0.5, 0.369], ["C", 0.5, 0.8333, 0.369], ["C", 0.5, 0.3333, 0.369], ["C", 0.6667, 0.6667, 0.369], ["C", 0.8333, 0.0, 0.369], ["C", 0.6667, 0.1667, 0.369], ["C", 0.8333, 0.5, 0.369], ["C", 0.0, 0.8333, 0.369], ["C", 0.0, 0.3333, 0.369], ["H", 0.1667, 0.6667, 0.3454], ["H", 0.3333, 0.0, 0.3454], ["H", 0.1667, 0.1667, 0.3454], ["H", 0.3333, 0.5, 0.3454], ["H", 0.5, 0.8333, 0.3454], ["H", 0.5, 0.3333, 0.3454], ["H", 0.6667, 0.6667, 0.3454], ["H", 0.8333, 0.0, 0.3454], ["H", 0.6667, 0.1667, 0.3454], ["H", 0.8333, 0.5, 0.3454], ["H", 0.0, 0.8333, 0.3454], ["H", 0.0, 0.3333, 0.3454], ["Si", 0.9982, 0.4968, 1.0], ["Si", 0.1698, 0.8347, 0.9995], ["Si", 0.0008, 0.0025, 0.0013], ["Si", 0.1684, 0.3344, 0.0001], ["Si", 0.333, 0.6639, 0.0019], ["Si", 0.3321, 0.1643, 0.9989], ["Si", 0.4994, 0.5031, 0.9999], ["Si", 0.6677, 0.8313, 0.0025], ["Si", 0.5044, 0.9999, 0.9983], ["Si", 0.6651, 0.3314, 0.9978], ["Si", 0.8325, 0.6672, 0.9995], ["Si", 0.8337, 0.1654, 0.9987], ["C", 0.1659, 0.6664, 0.0136], ["C", 0.336, 0.9996, 0.0128], ["C", 0.1682, 0.1669, 0.0141], ["C", 0.3338, 0.4999, 0.0147], ["C", 0.5003, 0.8328, 0.0139], ["C", 0.499, 0.3335, 0.0123], ["C", 0.6673, 0.665, 0.0149], ["C", 0.8334, 0.0, 0.0145], ["C", 0.6675, 0.1671, 0.0128], ["C", 0.832, 0.4991, 0.0126], ["C", 0.002, 0.8336, 0.013], ["C", 0.9998, 0.3322, 0.0135], ["Si", 0.1663, 0.6667, 0.0556], ["Si", 0.3339, 1.0, 0.0551], ["Si", 0.1672, 0.1668, 0.0556], ["Si", 0.3335, 0.4997, 0.0559], ["Si", 0.5, 0.8336, 0.0557], ["Si", 0.4996, 0.3333, 0.0548], ["Si", 0.6667, 0.6658, 0.056], ["Si", 0.8334, 0.0004, 0.0558], ["Si", 0.6667, 0.1669, 0.0548], ["Si", 0.8326, 0.4994, 0.0549], ["Si", 0.0005, 0.8331, 0.0553], ["Si", 0.9995, 0.3328, 0.0552], ["C", 0.1667, 0.5, 0.0694], ["C", 0.3333, 0.8333, 0.0694], ["C", 0.1667, 1.0, 0.0694], ["C", 0.3333, 0.3333, 0.0694], ["C", 0.5, 0.6667, 0.0694], ["C", 0.5, 0.1667, 0.0694], ["C", 0.6667, 0.5, 0.0694], ["C", 0.8333, 0.8333, 0.0694], ["C", 0.6667, 1.0, 0.0694], ["C", 0.8333, 0.3333, 0.0694], ["C", 0.0, 0.6667, 0.0694], ["C", 0.0, 0.1667, 0.0694], ["Si", 0.1667, 0.5, 0.1113], ["Si", 0.3333, 0.8333, 0.1113], ["Si", 0.1667, 1.0, 0.1113], ["Si", 0.3333, 0.3333, 0.1113], ["Si", 0.5, 0.6667, 0.1113], ["Si", 0.5, 0.1667, 0.1113], ["Si", 0.6667, 0.5, 0.1113], ["Si", 0.8333, 0.8333, 0.1113], ["Si", 0.6667, 1.0, 0.1113], ["Si", 0.8333, 0.3333, 0.1113], ["Si", 0.0, 0.6667, 0.1113], ["Si", 0.0, 0.1667, 0.1113], ["C", 0.1667, 0.6667, 0.1252], ["C", 0.3333, 0.0, 0.1252], ["C", 0.1667, 0.1667, 0.1252], ["C", 0.3333, 0.5, 0.1252], ["C", 0.5, 0.8333, 0.1252], ["C", 0.5, 0.3333, 0.1252], ["C", 0.6667, 0.6667, 0.1252], ["C", 0.8333, 0.0, 0.1252], ["C", 0.6667, 0.1667, 0.1252], ["C", 0.8333, 0.5, 0.1252], ["C", 0.0, 0.8333, 0.1252], ["C", 0.0, 0.3333, 0.1252], ["Si", 0.1667, 0.6667, 0.1669], ["Si", 0.3333, 0.0, 0.1669], ["Si", 0.1667, 0.1667, 0.1669], ["Si", 0.3333, 0.5, 0.1669], ["Si", 0.5, 0.8333, 0.1669], ["Si", 0.5, 0.3333, 0.1669], ["Si", 0.6667, 0.6667, 0.1669], ["Si", 0.8333, 0.0, 0.1669], ["Si", 0.6667, 0.1667, 0.1669], ["Si", 0.8333, 0.5, 0.1669], ["Si", 0.0, 0.8333, 0.1669], ["Si", 0.0, 0.3333, 0.1669], ["C", 1.0, 0.5, 0.1807], ["C", 0.1667, 0.8333, 0.1807], ["C", 0.0, 0.0, 0.1807], ["C", 0.1667, 0.3333, 0.1807], ["C", 0.3333, 0.6667, 0.1807], ["C", 0.3333, 0.1667, 0.1807], ["C", 0.5, 0.5, 0.1807], ["C", 0.6667, 0.8333, 0.1807], ["C", 0.5, 1.0, 0.1807], ["C", 0.6667, 0.3333, 0.1807], ["C", 0.8333, 0.6667, 0.1807], ["C", 0.8333, 0.1667, 0.1807], ["Si", 1.0, 0.5, 0.2225], ["Si", 0.1667, 0.8333, 0.2225], ["Si", 0.0, 0.0, 0.2225], ["Si", 0.1667, 0.3333, 0.2225], ["Si", 0.3333, 0.6667, 0.2225], ["Si", 0.3333, 0.1667, 0.2225], ["Si", 0.5, 0.5, 0.2225], ["Si", 0.6667, 0.8333, 0.2225], ["Si", 0.5, 1.0, 0.2225], ["Si", 0.6667, 0.3333, 0.2225], ["Si", 0.8333, 0.6667, 0.2225], ["Si", 0.8333, 0.1667, 0.2225], ["C", 0.1667, 0.6667, 0.2365], ["C", 0.3333, 0.0, 0.2365], ["C", 0.1667, 0.1667, 0.2365], ["C", 0.3333, 0.5, 0.2365], ["C", 0.5, 0.8333, 0.2365], ["C", 0.5, 0.3333, 0.2365], ["C", 0.6667, 0.6667, 0.2365], ["C", 0.8333, 0.0, 0.2365], ["C", 0.6667, 0.1667, 0.2365], ["C", 0.8333, 0.5, 0.2365], ["C", 0.0, 0.8333, 0.2365], ["C", 0.0, 0.3333, 0.2365], ["H", 0.1667, 0.6667, 0.2601], ["H", 0.3333, 0.0, 0.2601], ["H", 0.1667, 0.1667, 0.2601], ["H", 0.3333, 0.5, 0.2601], ["H", 0.5, 0.8333, 0.2601], ["H", 0.5, 0.3333, 0.2601], ["H", 0.6667, 0.6667, 0.2601], ["H", 0.8333, 0.0, 0.2601], ["H", 0.6667, 0.1667, 0.2601], ["H", 0.8333, 0.5, 0.2601], ["H", 0.0, 0.8333, 0.2601], ["H", 0.0, 0.3333, 0.2601], ["O", 0.2052, 0.5161, 0.8657], ["O", 0.405, 0.93, 0.8343], ["Zr", 0.0139, 0.6857, 0.6698], ["O", 0.1159, 0.7223, 0.8168], ["Zr", 0.7756, 0.4106, 0.7348], ["O", 0.8896, 0.3297, 0.7677], ["O", 0.657, 0.3324, 0.9615], ["O", 0.2966, 0.0146, 0.7675], ["O", 0.4502, 0.5534, 0.7929], ["O", 0.5104, 0.5797, 0.906], ["Zr", 0.7097, 0.1478, 0.7868], ["Zr", 0.5693, 0.9092, 0.733], ["O", 0.9934, 0.1603, 0.6943], ["O", 0.0283, 0.9643, 0.9119], ["Zr", 0.7939, 0.4223, 0.8468], ["O", 0.1592, 0.4431, 0.7334], ["O", 0.0876, 0.6731, 0.8999], ["Zr", 0.979, 0.2389, 0.7371], ["O", 0.1083, 0.5745, 0.6877], ["Zr", 0.1958, 0.1232, 0.7848], ["O", 0.1798, 0.3381, 0.9647], ["O", 0.5947, 0.4141, 0.8477], ["Y", 0.4077, 0.5282, 0.7429], ["O", 0.7171, 0.6989, 0.8153], ["O", 0.9821, 0.5883, 0.7506], ["O", 0.3533, 0.1766, 0.6415], ["Y", 0.7803, 0.1416, 0.9186], ["O", 0.6997, 0.5437, 0.7526], ["O", 0.4212, 0.24, 0.906], ["Y", 0.4207, 0.1509, 0.8605], ["O", 0.3776, 0.302, 0.7638], ["Y", 0.6495, 0.6457, 0.8671], ["Zr", 0.6448, 0.0106, 0.853], ["O", 0.6133, 0.2569, 0.765], ["Y", 0.6401, 0.4862, 0.672], ["O", 0.1809, 0.8314, 0.9616], ["O", 0.999, 0.007, 0.9649], ["O", 0.8385, 0.5236, 0.8036], ["Zr", 0.5043, 0.718, 0.9348], ["O", 0.153, 0.8341, 0.6418], ["Zr", 0.844, 0.847, 0.9376], ["O", 0.334, 0.6623, 0.642], ["Zr", 0.18, 0.6632, 0.7261], ["O", 0.9623, 0.3894, 0.8273], ["O", 0.9871, 0.5121, 0.6401], ["Zr", 0.8365, 0.9724, 0.6718], ["O", 0.2444, 0.6786, 0.7732], ["O", 0.2661, 0.1618, 0.7121], ["O", 0.5457, 0.7804, 0.8483], ["Y", 0.5918, 0.4407, 0.9313], ["O", 0.3237, 0.1518, 0.9624], ["O", 0.0177, 0.9115, 0.8453], ["O", 0.4787, 0.0254, 0.7162], ["Zr", 0.0288, 0.526, 0.792], ["Y", 0.0085, 0.3591, 0.6688], ["Y", 0.577, 0.4371, 0.794], ["O", 0.8365, 0.5694, 0.7], ["O", 0.028, 0.2535, 0.9089], ["Y", 0.1661, 0.1882, 0.9339], ["O", 0.5027, 0.5234, 0.9634], ["O", 0.8248, 0.1597, 0.6442], ["O", 0.6398, 0.925, 0.6899], ["Zr", 0.4877, 0.7007, 0.6704], ["O", 0.1658, 0.3241, 0.643], ["O", 0.806, 0.6986, 0.9046], ["Zr", 0.4241, 0.1678, 0.7338], ["O", 0.8441, 0.2988, 0.7061], ["Zr", 0.3091, 0.8741, 0.7951], ["O", 0.6691, 0.822, 0.9662], ["Zr", 0.0205, 0.3376, 0.8707], ["O", 0.8334, 0.1581, 0.9631], ["O", 0.1096, 0.7963, 0.7097], ["O", 0.5079, 0.5628, 0.6978], ["O", 0.8269, 0.6792, 0.9632], ["Y", 0.619, 0.1424, 0.6746], ["O", 0.365, 0.7707, 0.9147], ["O", 0.509, 0.939, 0.7766], ["O", 0.696, 0.8912, 0.914], ["Y", 0.1893, 0.1533, 0.6694], ["O", 0.7641, 0.0713, 0.7475], ["Y", 0.9024, 0.7525, 0.736], ["O", 0.3299, 0.6597, 0.965], ["O", 0.0112, 0.8873, 0.7786], ["O", 0.0606, 0.1866, 0.7705], ["O", 0.6655, 0.3288, 0.6428], ["O", 0.9949, 0.0005, 0.6415], ["Zr", 0.9356, 0.7621, 0.8155], ["O", 0.7227, 0.9938, 0.8104], ["O", 0.8733, 0.6362, 0.8563], ["O", 0.5668, 0.074, 0.8891], ["Zr", 0.1586, 0.6581, 0.94], ["O", 0.6539, 0.1982, 0.8286], ["O", 0.4994, 0.9912, 0.6419], ["Zr", 0.5855, 0.7657, 0.8003], ["O", 0.3905, 0.7179, 0.714], ["O", 0.669, 0.8258, 0.6416], ["Y", 0.2923, 0.744, 0.8693], ["O", 0.84, 0.114, 0.8668], ["O", 0.0059, 0.5053, 0.9636], ["Y", 0.3869, 0.0304, 0.9289], ["O", 0.8695, 0.8504, 0.6974], ["O", 0.6, 0.7588, 0.7551], ["O", 0.2555, 0.9431, 0.8838], ["O", 0.5078, 0.9941, 0.9621], ["O", 0.2987, 0.1663, 0.822], ["O", 0.8325, 0.6567, 0.6424], ["Zr", 0.026, 0.8192, 0.8841], ["O", 0.8564, 0.3682, 0.8844], ["O", 0.5888, 0.3093, 0.7054], ["O", 0.5036, 0.5305, 0.6414]]}, "definitions": "The barrier for holes is the channel's valence edge less the insulator's, and that for electrons is the insulator's conduction edge less the channel's. By our own rule, the glass's valence edge passes over one filled level for every 20 anions, which in oxides usually puts it 0.2 to 0.7 eV under the highest, and with nitrogen can put it further. Its conduction edge passes over up to as many empty levels that are spread over fewer than ten atoms.", "run_times": ["r²SCAN and HSE06 on the channel's crystal (8 atoms): 8 s on 16 vCPUs (Intel Xeon).", "melt, quench and vibrations of the glass with PET-MAD, 6 runs (98 atoms): 1,517 to 1,562 s each on 4 vCPUs (AMD EPYC).", "r²SCAN relaxation of the glass in the DFT code, 6 runs (98 atoms): 111 to 409 s each on 16 vCPUs (AMD EPYC).", "levels of the glass in the DFT code, once with HSE06 and twice with dielectric-dependent PBE0, 6 runs (98 atoms): 197 to 481 s each on 16 vCPUs (AMD EPYC, Intel Xeon).", "melt and quench of the insulator on the channel with PET-MAD, 10 runs (278 atoms): 1,093 to 1,462 s each on 16 vCPUs (AMD EPYC).", "r²SCAN relaxation of the stack in the DFT code, 10 runs (374 atoms): 188 to 637 s each on 16 vCPUs (AMD EPYC, Intel Xeon)."]}